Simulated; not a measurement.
{"formula": "MnP2O7", "space_group": "P2_1/c", "property": "band gap", "method": {"name": "HSE06, without phonons or spin–orbit coupling", "program": "dft", "known_error": "In our tests on 44 magnetic insulators of 3d metals, HSE06 missed the measured gap, mostly an edge of absorption, by 0.7 eV on average, and was usually too wide."}, "notes": ["Whether the gap is direct is judged in the zone of the magnetic cell, which is twice as large as the crystal's primitive cell and folds its bands.", "Excitations within a partly filled d shell can absorb light far below this gap.", "The remaining notes are on the crystal's structure and ground state.", "r²SCAN+U can choose the wrong magnetic order, or give one to a crystal that really has none."], "structure": {"cell": {"a": 4.801, "b": 12.35, "c": 9.007, "beta": 120.79}, "sites": [["Mn", "4e", 0.1236, 0.1491, 0.3416], ["P", "4e", 0.2767, 0.6953, 0.5607], ["P", "4e", 0.3883, 0.0186, 0.6967], ["O", "4e", 0.0218, 0.1878, 0.1184], ["O", "4e", 0.1708, 0.533, 0.2554], ["O", "4e", 0.2066, 0.7391, 0.1808], ["O", "4e", 0.2105, 0.1076, 0.5643], ["O", "4e", 0.3326, 0.5737, 0.6325], ["O", "4e", 0.4153, 0.2307, 0.9336], ["O", "4e", 0.4631, 0.0629, 0.3666]], "relaxed_in": "r²SCAN+U (U = 1.7 eV on Mn)", "starting_structure": "a calculated one from the Materials Project"}, "values": {"band_gap_eV": 3.7, "gap_type": "direct", "least_direct_gap_eV": 3.7, "sizes_of_the_largest_moments_within_atomic_spheres_μB": {"Mn": 2.57}}, "ground_state": {"method": "r²SCAN+U", "program": "dft", "energy_above_hull_meV_per_atom": 0, "band_gap_eV": 2.44, "magnetic_order": "antiferromagnetic"}, "run_times": {"this_property": ["HSE06 single point with band energies (80 atoms, 6 k-points, bands at 9 k-points, spin-polarised): 1.7 min on 32 vCPUs (AMD EPYC)."]}}